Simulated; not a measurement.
{"formula": "SrAg2SnBr6", "space_group": "R-3", "property": "spin–orbit splittings at the band edges", "method": {"name": "r²SCAN with spin–orbit coupling", "program": "dft", "known_error": "In our tests on 11 semiconductors with no atom heavier than tellurium, r²SCAN's split-off energies were typically 5% under the measured ones (in Carrier and Wei, arXiv:cond-mat/0403409), while its gaps are usually too narrow, and its spin splittings have had only one test against measurement (Sakano et al., arXiv:1205.3005)."}, "notes": ["The bands, and so the gap, were made self-consistent with spin–orbit coupling, with no atom moved.", "The crystal has an inversion, which with time reversal keeps every level twofold, so no band's spins are split.", "Coordinates of k are in the reciprocal axes of the conventional cell.", "The remaining notes are on the crystal's structure and ground state.", "r²SCAN+rVV10 puts Cu's and Ag's filled d levels too high, so such a compound's gap is typically 1 to 2 eV too narrow, and can close."], "values": {"r²SCAN_gap_without_the_coupling_eV": 3.06, "r²SCAN_gap_with_the_coupling_eV": 3.0, "valence_top_at": "near k = (0.4, 0.17, 0.26)", "conduction_bottom_at": "near k = (0, 0, 1)", "valence_spin_splitting_meV": 0, "valence_spin_splitting_coefficient_α_eV_Å": 0, "conduction_spin_splitting_meV": 0, "conduction_spin_splitting_coefficient_α_eV_Å": 0}, "structure": {"cell": {"a": 7.22, "c": 20.756}, "sites": [["Ag", "6c", 0, 0, 0.3313], ["Sr", "3a", 0, 0, 0], ["Sn", "3b", 0, 0, 0.5], ["Br", "18f", 0.0038, 0.352, 0.9191]], "relaxed_in": "r²SCAN+rVV10", "starting_structure": "a calculated one from the Alexandria database"}, "ground_state": {"method": "r²SCAN+rVV10", "program": "dft", "energy_above_hull_meV_per_atom": 53, "magnetic_order": "none"}, "notes_on_the_results": {"notes": ["Without the coupling, neither edge is a threefold level that lies clear of the other bands, so no split-off energy is given.", "The remaining notes are on the crystal's structure and ground state.", "The crystal's relaxation began in space group R3 with 10 atoms in the primitive cell, and ended within 0.03 Å of the higher symmetry of space group R-3."]}, "run_times": {"this_property": ["r²SCAN single point, 2 runs (10 atoms): 12 s (50 k-points) and 22 s (5×5×5 k-mesh) on 4 vCPUs (Intel Xeon).", "r²SCAN single point with band energies, 3 runs (10 atoms, 50 k-points): from 11 s (bands at 15 k-points) to 31 s (bands at 52 k-points) on 4 vCPUs (Intel Xeon), summing to 70 s.", "r²SCAN+SOC single point with band energies (10 atoms, 50 k-points, with a search for the band edges over many further k-points): 12 s on 16 vCPUs (Intel Xeon).", "Together these used 10 vCPU-minutes."]}}